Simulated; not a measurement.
{"formula": "CoCl2·2H2O", "space_group": "C2/m", "property": "magnetic ground state among collinear orders", "method": {"name": "r²SCAN+U+rVV10 (U = 2.3 eV on Co)", "program": "dft", "known_error": "On oxides and halides with a U in our tests, it told rightly whether a magnet has a net moment or is an antiferromagnet in 158 of 184, missed measured ordered moments by 0.3 μB on average, and gave an order to 10 of 11 that really have none. Its competing phases and elements may have used one too. Put on one zero, their energies agreed within 0.13 meV per atom in nine of ten, but about one magnetic run in fifty ended in another state."}, "notes": ["The moments are spins alone, and a site's is that within a sphere whose radius is about 0.4 of its atom's shortest bond.", "In our tests on oxides, the gap in r²SCAN with a U missed measured ones by 0.5 eV on average, and was about as often too wide as too narrow."], "caution": "Some of these results are doubtful; see the notes after them.", "structure": {"cell": {"a": 7.231, "b": 8.457, "c": 3.51, "beta": 97.61}, "sites": [["Co", "2a", 0, 0, 0], ["O", "4g", 0, 0.2395, 0], ["H", "8j", 0.09, 0.3074, 0.1532], ["Cl", "4i", 0.2419, 0, 0.5619]], "relaxed_in": "r²SCAN+U+rVV10 (U = 2.3 eV on Co)", "starting_structure": "a measured one from the Crystallography Open Database"}, "values": {"magnetic_order": "antiferromagnetic", "kind_of_order_is_decided_in_this_method": true, "net_moment_μB_per_formula_unit": 0.0, "site_moments_μB": {"Co": [2.58, -2.58], "Cl": [0.06, -0.06]}, "list_of_orders": [{"order": "the ground state's order (spins opposed in none of the Co–Co pairs at 3.51 Å, all at 5.56 Å and all at 6.32 Å)", "energy_meV_per_magnetic_atom": -1.8}, {"order": "spins opposed in none of the Co–Co pairs at 3.51 Å, half at 5.56 Å and half at 6.32 Å", "energy_meV_per_magnetic_atom": -1.2}, {"order": "parallel spins", "energy_meV_per_magnetic_atom": 0}, {"order": "spins opposed in half of the Co–Co pairs at 3.51 Å, half at 5.56 Å and all at 6.32 Å", "energy_meV_per_magnetic_atom": 0.1}, {"order": "spins opposed in all of the Co–Co pairs at 3.51 Å, none at 5.56 Å and all at 6.32 Å", "energy_meV_per_magnetic_atom": 3.6}]}, "measured": ["The measured magnetic order is antiferromagnetic, at low temperature (quoted by Barton et al., arXiv:1304.5000, 2013).", "The measured ordered moment of its Co atoms is about 3.3 μB, in a ferrimagnetic phase that a magnetic field induces, by neutron diffraction, on a single crystal (Cox et al., Journal of Applied Physics, 1966).", "A real order can be non-collinear, or repeat over a longer distance than any of the few arrangements that are calculated.", "An ordered moment that is measured by neutrons includes the orbital part, and in an antiferromagnet is lowered by zero-point fluctuations of the spins, while a calculated one is the spin within a sphere.", "Measured: saturation moment per atom 0.3333 μB (in a saturating field, 4 K, magnetization)."], "ground_state": {"method": "r²SCAN+U+rVV10", "program": "dft", "energy_above_hull_meV_per_atom": 2}, "notes_on_the_results": {"notes": ["By their coarse meshes of k-points, the list's energies can be several meV off.", "Spins are parallel out to 3.51 Å, and opposed in all of the Co–Co pairs at 5.56 Å and in all at 6.32 Å. The spins form alternating (010) layers, 4.2 Å apart.", "This is the lowest state found from nine collinear starts. The list's distances and energies, per Co, are from rougher runs with fewer k-points, on the structure relaxed from parallel spins. With the full k-points, and relaxed only where that promised a gain, this state lies 1.8 meV per Co below parallel spins. Relaxing this order promised next to no gain, so its structure is the one to which the parallel start relaxed. The list leaves out further states, from +1.4 up.", "The electrons with a U may settle in several states, and this is the lowest that a search found in this cell."]}}